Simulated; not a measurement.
{"formula": "Sr2Pt7AlAs3", "space_group": "I-4m2", "property": "plasma frequency and Fermi velocity", "method": {"name": "r²SCAN", "program": "The DFT code and BoltzTraP2 26.3.1", "known_error": "In our tests on 28 metals, its plasma frequencies missed the measured ones by 13% in the median and were mostly too high, most of all in the magnets Fe and FeSn, at 1.7 and 2.6 times the measured."}, "notes": ["BoltzTraP2 interpolated the bands from 218 irreducible k-points. The sums over the Fermi surface are at 300 K, without spin–orbit coupling. The plasma frequency is Drude's, unscreened. All electrons are taken to have one mean free path λ, which isn't calculated. Correlations that make electrons heavier are left out."], "values": {"plasma_frequency_eV": 2.36, "rms_fermi_velocity_1e5_m_per_s": 3.54, "resistivity_times_mean_free_path_1e-16_ohm_m2": 33.0, "lowest_plasma_frequency_eV": 1.22, "highest_plasma_frequency_eV": 2.77, "resistivity_times_mean_free_path_along_best_axis_1e-16_ohm_m2": 24.1, "resistivity_times_mean_free_path_along_worst_axis_1e-16_ohm_m2": 124}, "structure": {"cell": {"a": 4.152, "c": 28.026}, "sites": [["Sr", "4e", 0, 0, 0.337], ["Pt", "2a", 0, 0, 0], ["Pt", "4e", 0, 0, 0.2037], ["Pt", "4f", 0, 0.5, 0.0639], ["Pt", "4f", 0, 0.5, 0.566], ["Al", "2b", 0, 0, 0.5], ["As", "2c", 0, 0.5, 0.25], ["As", "4e", 0, 0, 0.1166]], "relaxed_in": "r²SCAN", "starting_structure": "a calculated one, made by putting other elements into a structure from the Materials Project or the Crystallography Open Database and relaxing it with the learned potential PET-OMat"}, "ground_state": {"method": "r²SCAN", "program": "dft", "energy_above_hull_meV_per_atom": 27, "magnetic_order": "none"}, "notes_on_the_results": {"notes": ["The plasma frequency is 2.77 eV in the ab plane and 1.22 along c, with a root mean square of 2.36. On their own k-mesh, these sums have 0.32 states per eV and atom at the Fermi level.", "The resistivity times λ is 24.1 × 10⁻¹⁶ Ω m² in the ab plane and 124 along c, with a harmonic mean of 33.0."]}, "run_times": {"this_property": ["r²SCAN single point with band energies (13 atoms, 200 k-points, bands at 40 k-points): 43 s on 4 vCPUs (AMD EPYC).", "r²SCAN single point with band energies, 4 runs (13 atoms, 200 k-points): from 20 s (bands at 106 k-points) to 49 s (bands at 320 k-points) on 16 vCPUs (AMD EPYC), summing to 2.4 min.", "BoltzTraP2, band interpolation and Boltzmann transport, 3 runs (13 atoms, 8 bands): from 3 s (40 irreducible k-points) to 5 s (218 irreducible k-points) on 4 vCPUs (AMD EPYC), summing to 11 s.", "Together these used 42 vCPU-minutes."]}}